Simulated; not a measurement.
{"formula": "Y2ScAs3", "space_group": "I4/mmm", "property": "relaxed structure and formation energy", "method": {"name": "r²SCAN", "program": "dft", "known_error": "On compounds other than oxides and halides in our tests, it missed measured formation enthalpies by 0.06 eV per atom and volumes by 1.6% on average. Its competing phases and elements may have used any of our builds. Put on one zero, their energies agreed within 0.13 meV per atom in nine of ten, but about one magnetic run in fifty ended in another state."}, "notes": ["A learned potential took the relaxation's first steps, and DFT finished it. No distortion of lower symmetry was looked for, except any that an order of spins or orbitals brings, so the crystal may be unstable against one.", "The hull is built from a list of measured and predicted phases of these elements, in the same method. Most of those were relaxed by a learned potential and then loosely by DFT, which in a few left the potential's cell as it was.", "In our tests the cohesive energies of 22 transition metals missed by 0.4 eV per atom on average, and a compound carries its elements' errors in proportion.", "The states at the Fermi level are averaged over about 0.1 eV.", "A label such as As1 counts that element's sites, in the structure's order.", "Our list of phases has no other structure of this formula, so none was compared."], "structure": {"cell": {"a": 4.051, "c": 17.112}, "sites": [["Y", "4e", 0, 0, 0.3341], ["Sc", "2a", 0, 0, 0], ["As", "2b", 0, 0, 0.5], ["As", "4e", 0, 0, 0.1626]], "relaxed_in": "r²SCAN", "before_relaxation": {"source": "a calculated one from the Alexandria database", "space_group": "I4/mmm", "cell": {"a": 4.069, "c": 17.017}, "sites": [["Y", "4e", 0, 0, 0.3336], ["Sc", "2a", 0, 0, 0], ["As", "2b", 0, 0, 0.5], ["As", "4e", 0, 0, 0.1624]]}}, "values": {"formation_energy_eV_per_atom": -1.708, "energy_above_hull_meV_per_atom": 33, "cohesive_energy_eV_per_atom": 5.19, "band_gap_eV": 0.0, "states_at_fermi_level_per_eV_per_atom": 0.09, "unenhanced_sommerfeld_coefficient_mJ_per_K2_per_mol_of_atoms": 0.21, "density_g_per_cm3": 5.29, "volume_Å3_per_atom": 23.4, "magnetic_order": "none", "dimensions_of_bonding": 3, "is_polar": false, "nearest_neighbours_Å": {"Sc–As": 2.78, "Y–As": 2.84}, "neighbours": {"Y": "6 As (1 at 2.84, 4 at 2.87 and 1 at 2.93 Å) [YAs₆ octahedron]", "Sc": "6 As (2 at 2.78 and 4 at 2.86 Å) [ScAs₆ octahedron]", "As1": "2 Y at 2.84 Å and 4 Sc at 2.86 Å", "As2": "1 Sc at 2.78 Å and 5 Y (4 at 2.87 and 1 at 2.93 Å)"}, "lowest_mixture_of_other_formulas": [{"formula": "YAs", "space_group": "Fm-3m", "share_of_atoms": 0.667, "formation_energy_eV_per_atom": -1.816, "structure_is_from": "the Materials Project"}, {"formula": "ScAs", "space_group": "Fm-3m", "share_of_atoms": 0.333, "formation_energy_eV_per_atom": -1.593, "structure_is_from": "the Materials Project"}], "energy_above_that_mixture_meV_per_atom": 33}, "notes_on_the_results": {"notes": ["Through its 6 As, Y shares edges with 8 Y and 4 Sc, and corners with 5 Y (Y–As–Y 178 to 180°) and 1 Sc. Through its 6 As, Sc shares edges with 8 Y and 4 Sc, and corners with 2 Y and 4 Sc (Sc–As–Sc 180°).", "The formation energy is relative to hcp Y (ferromagnetic in r²SCAN, unlike the real metal; the moments lower that metal by about 40 meV per Y atom), hcp Sc (ferromagnetic in r²SCAN, unlike the real metal; the moments lower that metal by about 40 meV per Sc atom) and black As (not its usual form).", "No lower state came from starting with parallel spins.", "Its electrons could fill whole bands, but these overlap the next by at least 0.72 eV."]}, "run_times": {"relaxation_and_ground_state": ["The learned potential PET-MAD, first guess at the structure, which DFT may not use (6 atoms): 14 s on 4 vCPUs (AMD EPYC).", "r²SCAN single point, 5 runs (6 atoms): from 6 s (243 k-points, light settings) to 11 s (576 k-points) on 4 vCPUs (AMD EPYC), summing to 41 s.", "r²SCAN relaxation (6 atoms, 243 k-points, 4 steps): 7 s on 4 vCPUs (AMD EPYC).", "r²SCAN single point with band energies (6 atoms, 400 k-points, bands at 157 k-points): 14 s on 4 vCPUs (AMD EPYC).", "Together these used 5.1 vCPU-minutes."]}}